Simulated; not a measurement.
{"formula": "FePt4", "space_group": "R-3m", "property": "plasma frequency and Fermi velocity", "method": {"name": "r²SCAN", "program": "The DFT code and BoltzTraP2 26.3.1", "known_error": "In our tests on 28 metals, its plasma frequencies missed the measured ones by 13% in the median and were mostly too high, most of all in the magnets Fe and FeSn, at 1.7 and 2.6 times the measured."}, "notes": ["BoltzTraP2 interpolated the bands from 299 irreducible k-points. The sums over the Fermi surface are at 300 K, without spin–orbit coupling. The plasma frequency is Drude's, unscreened. All electrons are taken to have one mean free path λ, which isn't calculated. Correlations that make electrons heavier are left out.", "These are the figures of the magnetic order that is given, and can change much with that order.", "The remaining notes are on the crystal's structure and ground state.", "Another structure of this formula, one from Alexandria in space group I4/m, lies 47 meV per atom below the crystal.", "r²SCAN puts the magnetic metals Cr, Fe and Co too low in energy beside many of their compounds, so one that has been made can seem unstable, most of all where that element is among its competing phases.", "r²SCAN can give a metal moments that are too large, or that the real one lacks, and can choose the wrong order."], "structure": {"cell": {"a": 2.754, "c": 33.817}, "sites": [["Fe", "3a", 0, 0, 0], ["Pt", "6c", 0, 0, 0.2014], ["Pt", "6c", 0, 0, 0.3948]], "relaxed_in": "r²SCAN", "starting_structure": "a guess, made by putting other elements into another crystal's structure, and relaxing or resizing it with learned potentials"}, "values": {"plasma_frequency_eV": 6.93, "rms_fermi_velocity_1e5_m_per_s": 5.39, "resistivity_times_mean_free_path_1e-16_ohm_m2": 6.35, "lowest_plasma_frequency_eV": 4.78, "highest_plasma_frequency_eV": 7.78, "resistivity_times_mean_free_path_along_best_axis_1e-16_ohm_m2": 5.04, "resistivity_times_mean_free_path_along_worst_axis_1e-16_ohm_m2": 13.3, "spin_polarisation_of_current_percent": 4}, "ground_state": {"method": "r²SCAN", "program": "dft", "energy_above_hull_meV_per_atom": 112, "magnetic_order": "ferromagnetic"}, "notes_on_the_results": {"notes": ["The plasma frequency is 7.78 eV in the ab plane and 4.78 along c, with a root mean square of 6.93.", "The resistivity times λ is 5.04 × 10⁻¹⁶ Ω m² in the ab plane and 13.3 along c, with a harmonic mean of 6.35.", "The mean plasma frequency is 4.98 eV for the majority spin and 4.81 eV for the minority spin, which add in squares. In these sums the two spins have 0.48 and 0.46 states per eV and atom, with root-mean-square velocities of 5.42 and 5.35 × 10⁵ m/s. With one relaxation time, the current's spin polarisation is 4%, in favour of the majority spin."]}, "run_times": {"this_property": ["r²SCAN single point with band energies, 3 runs (5 atoms, 1,568 k-points, spin-polarised): from 15 s (bands at 132 k-points) to 23 s (bands at 299 k-points) on 16 vCPUs (AMD EPYC), summing to 54 s.", "BoltzTraP2, band interpolation and Boltzmann transport, 2 runs (5 atoms): 28 s (19 bands, 299 irreducible k-points) and 29 s (18 bands, 132 irreducible k-points) on 4 vCPUs (AMD EPYC).", "Together these used 18 vCPU-minutes."]}}